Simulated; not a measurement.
{"formula": "Ag2FeSiS4", "space_group": "Pc", "property": "lattice thermal conductivity", "of": {"temperature_K": 600}, "method": {"name": "the phonons' Boltzmann equation with three-phonon, four-phonon and isotope scattering but none by spins, and wave-like tunnelling between branches, on forces from r²SCAN", "program": "The DFT code, phono3py 4.13 and FourPhonon 1.3, with our own scripts for the force constants", "known_error": "In our tests near 300 K, some in PBEsol, crystals that were too anharmonic for this method or had imaginary modes came out at 0.3 to 4 times the measured value."}, "notes": ["The crystal is taken as perfectly ordered, and any mixing of its elements on one kind of site, as in a solid solution, would usually lower the conductivity, and greatly if their masses differ widely.", "The forces are those of the antiferromagnetic state that was calculated, at 0 K. Heat that the spins carry is left out, and so is their scattering of phonons. That scattering would lower the lattice's part, above all where the spins are disordered. In our test at 300 K, MnF₂, MnO and MnTe, and NiO and Fe₂O₃ with a U, came out at 0.7 to 1.4 times their measured conductivities, but Cr₂O₃ at 3.4 times.", "An element's sites are numbered in the order in which the structure lists them.", "Wavevectors q are in the reciprocal axes of the conventional cell.", "The remaining notes are on the crystal's structure and ground state.", "r²SCAN can choose the wrong magnetic order, or give one to a crystal that really has none."], "caution": "Some of these results are doubtful; see the notes after them.", "values": {"conductivity_W_per_m_K": null}, "structure": {"cell": {"a": 6.437, "b": 6.606, "c": 10.09, "beta": 129.03}, "sites": [["Ag", "2a", 0, 0.1491, 0], ["Ag", "2a", 0.2367, 0.3215, 0.7456], ["Fe", "2a", 0.7462, 0.3177, 0.2402], ["Si", "2a", 0.5014, 0.1857, 0.4941], ["S", "2a", 0.153, 0.1982, 0.4773], ["S", "2a", 0.4119, 0.3169, 0.2699], ["S", "2a", 0.6131, 0.1238, 0.0068], ["S", "2a", 0.8217, 0.3407, 0.7207]], "relaxed_in": "r²SCAN", "starting_structure": "a calculated one from the Materials Project"}, "ground_state": {"method": "r²SCAN", "program": "dft", "energy_above_hull_meV_per_atom": 6, "magnetic_order": "antiferromagnetic"}, "notes_on_the_results": {"notes": ["The conductivity isn't settled, since in displacements as large as thermal motion's at 600 K the cubic forces are 30.3% of the harmonic ones, and we trust force constants of the lattice at rest only up to 30%. The fitted force constants give no imaginary phonon.", "Its phonons' widths are on average 10.4% of their frequencies, where we trust this perturbation theory only up to 8%. Without four-phonon scattering, whose calculated rates are unsure once they are so high, the mean width would be 6.7%. The solution itself came to 0.43 W/(m K), as a mean over directions. That and the figures below may be far off, and count as no values. In our tests, crystals that were too anharmonic mostly came out at 0.4 to 0.9 times their measured conductivities, but CuI at 4 times. The force constants were fitted to the forces in 70 randomly displaced supercells, with Born charges found by perturbation theory with PBEsol+U, on the crystal as relaxed in that, with a U of 3.5 eV on Fe.", "By direction, the solution came to 0.46 W/(m K) along a, 0.40 along b and 0.45 along c, and its principal values are 0.40, 0.43 and 0.46. The lowest lies along b.", "The heat capacity is 1.93 MJ/(m³ K). In displacements as large as classical thermal motion's, the cubic forces are 30% of the harmonic ones. The strongest bonds set that figure, which says little of a loosely held atom. Over all the modes, most of which carry little heat, the phonons' widths are on average 10.4% of their frequencies, and would be 6.7% without four-phonon scattering. Four-phonon collisions make 34% of the scattering of those that carry the heat.", "Half of the heat is carried by phonons below 21 cm⁻¹, and nine tenths below 121, in a spectrum that reaches 523 and whose widest gap runs from 389 to 483. Half is carried by free paths of over 11 nm, in modes that hold 0.22% of the heat capacity. Half is carried by phonons that are faster than 1.7 km/s, and half by those that live longer than 6.5 ps. These medians follow whichever modes still carry the heat, so more scattering can raise them.", "By frequency, in steps of 50 cm⁻¹ from zero, the shares of the heat are 81, 6, 6, 1, 1 and 2%, with 4% above 300. By branch, counted from the lowest at each wavevector, the first 6 carry 25, 42, 9, 1, 1 and 1%, and the other 42 together 20%.", "These are the 8 modes with the largest shares of the heat on this mesh of 405 wavevectors, each with its number of equivalent wavevectors, its frequency, speed and lifetime, and their joint share: branch 2 at q = (1/9, 0, 0), ×2, 18 cm⁻¹, 2.2 km/s, 21 ps, 6.5%; branch 2 at q = (1/9, 0, −1/5), ×2, 16 cm⁻¹, 2.3 km/s, 19 ps, 5.7%; branch 2 at q = (0, 1/9, 1/5), ×4, 20 cm⁻¹, 1.7 km/s, 17 ps, 5.0%; branch 3 at q = (0, 1/9, 0), ×2, 24 cm⁻¹, 3.8 km/s, 6.6 ps, 4.2%; branch 2 at q = (0, 0, 1/5), ×2, 18 cm⁻¹, 1.9 km/s, 19 ps, 4.1%; branch 2 at q = (0, 1/9, 0), ×2, 11 cm⁻¹, 1.9 km/s, 24 ps, 3.9%; branch 1 at q = (1/9, 0, −1/5), ×2, 13 cm⁻¹, 1.8 km/s, 21 ps, 3.9%; branch 2 at q = (1/9, 1/9, 0), ×4, 20 cm⁻¹, 2.0 km/s, 8.6 ps, 3.3%. The modes nearest Γ also stand for the longer waves that the mesh misses, so their shares, and those of the lowest frequencies, depend on the mesh. The four-phonon rates are sampled at random, so the lifetime and share of a mode that is scattered mostly that way can be far off.", "It would be 31% higher without four-phonon scattering, the same with one isotope of each element, and the same by relaxation times, which treat every collision as resisting the flow. Tunnelling between modes gives 53% of it, or 0.23 W/(m K), which is left out of the shares of the heat above. Our own correction for the longest sound waves, which phono3py's mesh samples poorly, gives 10% of the conductivity. In grains of 100 nm, whose walls scatter every phonon, it is 0.40 W/(m K), or 93% as much. Of the heat in those grains, tunnelling aside, half is carried below 24 cm⁻¹ and nine tenths below 126, and the lowest three branches carry 71%. With the bulk crystal's tunnelling, the conductivity within such a grain is 0.42 W/(m K) along a, 0.37 along b and 0.41 along c. Tunnelling isn't calculated again for the mean values without four-phonon scattering, with one isotope of each element and in grains, but is held at 0.23 W/(m K).", "By the fitted force constants, the lowest optical mode at Γ is 34 cm⁻¹, with 84% of its kinetic energy on Ag (75% on Ag1) and 13% on S; and the lowest mode of the waves that double the cell, at q = (0, 0, 1/2), is 31 cm⁻¹, with 73% of its kinetic energy on Ag (38% on Ag1 and 35% on Ag2) and 17% on S. Under 40 cm⁻¹ the fit can be off by tens of cm⁻¹, and can hide a weak instability.", "At 600 K its phonons are strongly damped. Heat then also shifts their frequencies, which is left out, and can change the value by a third or more.", "A separate calculation of its harmonic spectrum, by frozen waves, found no imaginary mode at its own wavevectors.", "The remaining notes are on the crystal's structure and ground state.", "Without a U, the gap in r²SCAN of a compound with moments on an open d shell can be several times too narrow."]}, "run_times": {"this_property": ["Drawing of randomly displaced supercells: 3 s on 4 vCPUs (Intel Xeon).", "r²SCAN single point, 74 runs (spin-polarised): from 51 s (128 atoms, 2 k-points) to 5.5 min (160 atoms, 2×2×2 k-mesh) on 16 vCPUs (AMD EPYC), summing to 2.3 h.", "PBEsol+U single point, 2 runs (32 atoms, 18 k-points, spin-polarised): 94 s to 2.2 min each on 4 vCPUs (AMD EPYC).", "PBEsol+U single point (32 atoms, 60 k-points, spin-polarised): 47 s on 16 vCPUs (AMD EPYC).", "PBEsol+U search for the lowest filling of the orbitals (32 atoms, 9 k-points, spin-polarised, light settings): 5.8 min on 4 vCPUs (AMD EPYC).", "PBEsol+U relaxation (32 atoms, 18 k-points, spin-polarised, 5 steps): 47 s on 16 vCPUs (AMD EPYC).", "PBEsol+U single point with band energies, 2 runs (32 atoms, 60 k-points, spin-polarised): 90 s (bands at 55 k-points) and 2.3 min (bands at 31 k-points) on 16 vCPUs (AMD EPYC).", "PBEsol+U DFPT permittivity and Born charges with their ground state (32 atoms, 24 k-points, 192-point k-mesh for the field's response in a reduced basis, spin-polarised): 21 min on 32 vCPUs (Intel Xeon).", "phono3py and FourPhonon, phonon Boltzmann transport with three-phonon scattering and randomly sampled four-phonon processes, after a fit of force constants to given forces (16 atoms, 405 three-phonon q-points): 5.3 min on 16 vCPUs (AMD EPYC).", "Together these used 51 vCPU-hours."]}}